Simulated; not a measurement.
{"formula": "AgCd2GaS4", "space_group": "Pmn2_1", "property": "the gap and the moments in HISS, a hybrid with two range separations", "method": {"name": "a middle-range hybrid, starting from the crystal as relaxed in r²SCAN", "program": "dft", "run_in": "HISS", "in_general": "HISS has exact exchange only at middle range (Lucero et al., 2012). Spin–orbit coupling and zero-point motion are left out. Allowing for those, in our tests it usually beat HSE06 in main-group semiconductors above 1.5 eV (tetrahedral ones mostly within 0.3), copper and silver halides, and wide-gap ionic crystals, though there it stays too narrow. Narrower gaps were too wide, and transition-metal oxides' by up to 3 eV. The DFT code gives the levels and the moments, and our own scripts find the band edges among them.", "caveats": ["The authors of HISS fitted its three parameters partly to the band gaps of a small set of solids, and this crystal may have been among them."]}, "notes": ["The DFT code calculated the crystal as relaxed in r²SCAN, with no atom moved, in HISS, which has exact exchange only at middle range, on PBE: at most 36%, where two electrons are 0.8 Å apart, and none where they meet or are far apart."], "values": {"band_gap_by_HISS_in_eV": 2.72, "excess_of_the_least_direct_gap_over_the_band_gap_by_HISS_in_eV": 0}, "structure": {"cell": {"a": 8.178, "b": 6.926, "c": 6.631}, "sites": [["Ag", "2a", 0, 0.1596, 0], ["Cd", "4b", 0.2472, 0.3239, 0.496], ["Ga", "2a", 0, 0.8228, 0.4998], ["S", "2a", 0, 0.1338, 0.6146], ["S", "2a", 0, 0.8201, 0.1557], ["S", "4b", 0.2324, 0.6749, 0.6125]], "relaxed_in": "r²SCAN", "starting_structure": "a measured one from the Crystallography Open Database"}, "notes_on_the_results": {"notes": ["Band gap (HISS): 2.72 eV, direct, at Γ. r²SCAN's own gap is 1.59 eV, and direct."]}, "run_times": {"this_calculation": ["HISS single point with band energies (16 atoms, 36 k-points, bands at 4 k-points): 4.1 min on 16 vCPUs (Intel Xeon)."]}}